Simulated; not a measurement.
{"material": "amorphous SiO₂/largely crystalline HfO₂ with an oxide layer of 75% Sn and 25% Mo", "family": "dipole layers between amorphous silica and largely crystalline hafnia", "design": {"dopant": "Sn", "codopant": "Mo", "share": 25}, "added_cations_1e14_per_cm2": {"Mo": 1.81, "Sn": 5.44}, "method": "Learned potentials made this structure. NEP89 quenched the two films, and PET-MAD relaxed them, and then, with every mass set to 25 u, melted the middle of the stack at 5000 K, held it at 3200 K for 4.5 ps, cooled it to 1400 K in 9 ps and then to 100 K, and relaxed it. r²SCAN at 500 eV (PAW, Γ point, dipole correction) then relaxed it for up to 12 steps, towards 0.12 eV/Å. Atoms tagged 0 stayed where the potentials put them, and those tagged 2 moved as one body. The undoped stacks' and crystalline oxides' values were calculated beforehand in the DFT code, with the same PAW files. A threshold shift is the vacuum step of a blank, which is the same stack with a layer of HfO₂, less this stack's.", "check_against_measurements": "This method missed its check: for six elements, differences between mean shifts were 0.32 V off, where 0.25 was allowed and predicting no change gives 0.44. That supports a large change's direction, and not its size. The other quantities are unchecked. No measured shift was compared for Mo. No measured shift was compared for Sn.", "limits": "There is no silicon channel, gate metal or fixed charge, and the layer was put at the interface by hand. The potentials have no explicit long-range electrostatics. PET-MAD's energies favour large dipoles more than r²SCAN's do, so it probably exaggerates differences between layers. The slab's free faces can set its gap. The melt's height is fixed by an assumed volume for each oxide, which the added thickness mostly repeats.", "note": "This is one small glass. Its step scatters from glass to glass by 0.6 to 1.2 V, depending on the layer, so only the mean of many is a prediction. A state's shares are as the DFT code divides it among the atoms, and another division would give other shares.", "zero_of_the_shifts": "The blank only adds HfO₂ to HfO₂, which should shift nothing, yet its vacuum step lies 0.26 ± 0.05 V from that of the stack with no layer, for an unknown cause. So the zero of these shifts is unsure by about that much, and those from the blank were mostly more negative than the measured ones. This layer's mean shift is negative from the blank and positive from the stack with no layer, so the calculation doesn't show which way it moves a threshold.", "threshold_shift_of_all_cells_V": {"mean": -0.128, "standard_error": 0.074, "cells": 120, "mean_from_the_stack_with_no_layer": 0.146}, "r2SCAN": {"vacuum_step_hafnia_less_silica_eV": -1.746, "slab_gap_eV": 2.587, "highest_filled_state_shares": {"O": 0.96, "Si": 0.03, "Hf": 0.0, "Sn": 0.0, "Mo": 0.0}, "lowest_empty_state_shares": {"O": 0.49, "Si": 0.01, "Hf": 0.06, "Sn": 0.26, "Mo": 0.19}, "threshold_shift_V": 0.127, "largest_force_left_eV_per_angstrom": 0.11, "dopants": {"Mo": {"effective_coordination_number": 4.23, "oxygen_bond_angstrom": 1.809, "share_of_its_oxygens_on_Si": 0.0, "share_of_its_oxygens_on_Hf": 0.62}, "Sn": {"effective_coordination_number": 5.08, "oxygen_bond_angstrom": 2.028, "share_of_its_oxygens_on_Si": 0.39, "share_of_its_oxygens_on_Hf": 0.35}}, "Si_O_Si_bridges": 41, "oxygens_on_one_Si": 14, "O_O_bonds": 0}, "structure_from_the_learned_potentials": {"cell_angstrom": [10.5, 10.5, 30.0], "elements": "O O O O O O Si Si O Si Si O Si Si O O O Si O O O O O Si O Si O O O O O O Si O O Si Si Si O Si O O O O Si O O O Si O O Si Si Si O Si O O O Si O Si O O O Si O O O Si O O O Hf O Hf O O Hf O O O O O Hf Hf O O O O O O Hf O Hf O O O O Hf O O O O O O Hf Hf Hf Hf O O Hf O O O Hf Hf O O O Hf O O O Hf Hf Hf O Hf O O O Hf Hf O O Hf O O O O O Hf O Sn O Sn O O O O O O Mo O Sn Sn O Sn O O Sn O O O O Mo O O", "tags": "01001011010111000000111110000110010111011001010100001110001000111111111121122112221212221211211211112221111212112222212221212222212112111211211111111111111111111111111111", "positions_angstrom": [[6.141, 8.973, 7.595], [10.376, 2.61, 11.748], [9.391, 1.949, 9.354], [10.166, 5.298, 6.548], [1.091, 8.2, 10.342], [6.963, 2.756, 8.707], [8.299, 3.192, 9.494], [0.293, 1.908, 10.329], [1.742, 6.793, 5.776], [4.283, 8.861, 10.85], [8.683, 5.002, 7.155], [8.882, 0.248, 11.531], [7.038, 4.595, 11.878], [0.886, 1.89, 14.645], [5.403, 3.307, 6.749], [3.148, 7.397, 7.953], [1.824, 9.548, 8.278], [3.17, 6.574, 6.549], [3.683, 3.306, 8.727], [4.172, 9.455, 9.344], [5.401, 9.566, 11.801], [4.736, 2.079, 13.524], [8.246, 8.384, 10.825], [2.801, 3.504, 10.054], [4.61, 7.272, 10.59], [0.199, 6.823, 6.299], [8.494, 9.266, 6.871], [4.538, 7.1, 5.82], [6.724, 8.22, 5.299], [2.949, 9.289, 11.655], [1.123, 1.871, 16.221], [7.877, 6.436, 6.933], [0.592, 8.653, 8.865], [0.594, 3.465, 14.193], [10.077, 9.801, 9.348], [8.674, 9.877, 10.204], [9.344, 7.335, 14.921], [6.018, 9.109, 13.247], [7.638, 0.006, 9.109], [7.94, 7.394, 12.077], [1.952, 2.797, 18.564], [3.407, 5.007, 6.8], [8.854, 4.558, 8.728], [9.026, 7.667, 13.32], [5.357, 8.448, 6.238], [7.987, 5.888, 11.585], [4.016, 9.436, 6.58], [2.125, 1.506, 13.646], [8.147, 7.855, 6.089], [7.968, 3.675, 6.469], [6.979, 1.038, 6.761], [7.304, 10.127, 7.582], [1.383, 9.515, 11.352], [4.672, 5.713, 10.158], [6.532, 7.588, 12.853], [4.506, 4.257, 7.716], [0.11, 7.644, 7.701], [5.345, 5.358, 8.629], [6.539, 4.403, 13.467], [3.329, 9.028, 8.028], [9.567, 7.525, 5.321], [6.842, 2.643, 7.097], [7.798, 3.436, 11.02], [3.173, 3.994, 13.601], [0.512, 9.372, 12.679], [3.273, 2.428, 12.943], [3.193, 2.574, 11.344], [10.394, 7.384, 17.502], [3.163, 5.078, 10.356], [10.338, 3.833, 12.75], [0.238, 6.504, 15.041], [1.142, 0.563, 10.727], [10.417, 3.68, 24.699], [0.014, 2.665, 17.702], [5.255, 7.61, 16.99], [10.415, 10.37, 23.173], [5.166, 9.252, 22.886], [5.322, 9.409, 19.325], [1.562, 9.584, 20.357], [5.165, 6.53, 22.687], [5.166, 4.001, 22.877], [6.914, 3.681, 24.696], [4.421, 2.706, 20.313], [8.665, 9.256, 22.881], [5.138, 0.886, 20.365], [6.915, 5.119, 23.167], [10.418, 6.486, 24.639], [10.413, 1.237, 24.65], [6.898, 0.222, 21.172], [1.664, 9.251, 22.882], [10.402, 5.254, 20.986], [0.353, 7.927, 20.69], [1.665, 7.778, 24.27], [9.163, 0.886, 17.657], [1.669, 6.319, 20.609], [8.666, 4.005, 22.885], [5.021, 8.915, 14.537], [2.534, 7.6, 16.474], [6.491, 0.512, 16.547], [9.617, 9.346, 17.644], [5.173, 1.28, 22.689], [8.665, 6.533, 22.684], [3.412, 8.926, 24.701], [6.893, 1.645, 19.19], [9.457, 8.862, 15.507], [6.873, 8.066, 21.297], [5.172, 4.53, 20.266], [1.665, 2.532, 24.275], [8.905, 4.603, 19.698], [5.165, 7.78, 24.273], [8.402, 6.594, 19.374], [7.036, 4.65, 20.988], [10.418, 5.117, 23.167], [3.416, 6.484, 24.643], [1.67, 6.528, 22.685], [10.414, 8.928, 24.698], [3.415, 10.365, 23.172], [5.028, 7.918, 20.696], [6.915, 6.487, 24.642], [6.916, 8.929, 24.699], [8.666, 1.285, 22.69], [7.419, 2.056, 17.312], [1.667, 3.998, 22.881], [5.497, 6.484, 19.422], [3.417, 3.678, 24.698], [3.416, 5.116, 23.168], [8.665, 7.783, 24.269], [5.167, 2.533, 24.272], [3.418, 1.236, 24.642], [8.628, 0.862, 20.377], [1.662, 1.278, 22.692], [7.337, 4.541, 18.168], [9.002, 3.108, 16.338], [6.916, 10.371, 23.174], [9.286, 10.07, 13.382], [10.45, 0.114, 21.088], [7.648, 8.358, 17.502], [8.666, 2.532, 24.276], [3.416, 10.438, 21.004], [10.248, 4.59, 18.165], [6.92, 1.238, 24.65], [3.455, 5.299, 21.05], [8.741, 9.473, 19.555], [8.735, 7.838, 20.844], [5.606, 4.89, 11.185], [4.947, 3.703, 14.674], [8.174, 6.296, 15.592], [6.905, 6.472, 17.85], [9.408, 2.601, 19.603], [3.75, 2.777, 16.228], [5.094, 5.466, 15.579], [4.296, 1.074, 18.329], [0.892, 9.76, 18.527], [7.296, 9.966, 13.675], [3.627, 2.702, 17.974], [6.546, 3.18, 15.794], [1.735, 5.434, 13.995], [5.931, 9.423, 17.433], [3.014, 6.869, 13.765], [4.261, 7.219, 15.22], [1.3, 3.023, 9.668], [1.897, 5.004, 16.052], [8.018, 4.332, 15.047], [2.042, 5.988, 18.643], [0.684, 5.141, 12.342], [10.031, 1.097, 14.311], [2.929, 7.948, 20.51], [1.356, 6.418, 17.058], [4.565, 4.196, 18.303], [8.88, 4.166, 13.303]]}, "structure_after_r2SCAN": {"cell_angstrom": [10.5, 10.5, 30.0], "elements": "O O O O O O Si Si O Si Si O Si Si O O O Si O O O O O Si O Si O O O O O O Si O O Si Si Si O Si O O O O Si O O O Si O O Si Si Si O Si O O O Si O Si O O O Si O O O Si O O O Hf O Hf O O Hf O O O O O Hf Hf O O O O O O Hf O Hf O O O O Hf O O O O O O Hf Hf Hf Hf O O Hf O O O Hf Hf O O O Hf O O O Hf Hf Hf O Hf O O O Hf Hf O O Hf O O O O O Hf O Sn O Sn O O O O O O Mo O Sn Sn O Sn O O Sn O O O O Mo O O", "tags": "01001011010111000000111110000110010111011001010100001110001000111111111121122112221212221211211211112221111212112222212221212222212112111211211111111111111111111111111111", "positions_angstrom": [[6.141, 8.973, 7.595], [10.38, 2.704, 11.725], [9.391, 1.949, 9.354], [10.166, 5.298, 6.548], [1.124, 8.227, 10.34], [6.963, 2.756, 8.707], [8.314, 3.192, 9.468], [0.296, 1.943, 10.329], [1.742, 6.793, 5.776], [4.337, 8.88, 10.841], [8.683, 5.002, 7.155], [8.979, 0.364, 11.477], [7.081, 4.689, 11.734], [1.15, 1.979, 14.49], [5.403, 3.307, 6.749], [3.148, 7.397, 7.953], [1.824, 9.548, 8.278], [3.17, 6.574, 6.549], [3.683, 3.306, 8.727], [4.172, 9.455, 9.344], [5.484, 9.613, 11.741], [5.011, 2.151, 13.409], [8.228, 8.501, 10.837], [2.812, 3.548, 10.041], [4.677, 7.294, 10.596], [0.199, 6.823, 6.299], [8.494, 9.266, 6.871], [4.538, 7.1, 5.82], [6.724, 8.22, 5.299], [3.009, 9.327, 11.641], [1.49, 1.983, 16.047], [7.877, 6.436, 6.933], [0.592, 8.653, 8.865], [0.856, 3.536, 14.032], [10.077, 9.801, 9.348], [8.696, 9.946, 10.196], [9.689, 7.487, 14.741], [6.135, 9.257, 13.192], [7.638, 0.006, 9.109], [7.983, 7.475, 12.054], [2.437, 3.052, 18.384], [3.407, 5.007, 6.8], [8.854, 4.558, 8.728], [9.156, 7.706, 13.202], [5.357, 8.448, 6.238], [7.942, 6.021, 11.419], [4.016, 9.436, 6.58], [2.382, 1.54, 13.525], [8.147, 7.855, 6.089], [7.968, 3.675, 6.469], [6.979, 1.038, 6.761], [7.304, 10.127, 7.582], [1.449, 9.563, 11.311], [4.681, 5.743, 10.138], [6.622, 7.689, 12.921], [4.506, 4.257, 7.716], [0.11, 7.644, 7.701], [5.345, 5.358, 8.629], [6.842, 4.446, 13.344], [3.329, 9.028, 8.028], [9.567, 7.525, 5.321], [6.842, 2.643, 7.097], [7.864, 3.494, 10.993], [3.456, 4.045, 13.509], [0.603, 9.432, 12.652], [3.532, 2.485, 12.858], [3.318, 2.621, 11.278], [10.907, 7.703, 17.299], [3.169, 5.132, 10.308], [10.592, 3.987, 12.636], [0.558, 6.637, 14.831], [1.177, 0.608, 10.697], [11.113, 4.093, 24.372], [0.547, 3.036, 17.451], [5.828, 7.793, 16.695], [11.111, 10.783, 22.847], [5.861, 9.665, 22.56], [5.973, 9.749, 19.043], [2.232, 9.976, 20.005], [5.86, 6.943, 22.361], [5.862, 4.413, 22.551], [7.609, 4.094, 24.37], [4.996, 3.066, 19.949], [9.361, 9.668, 22.554], [5.806, 1.232, 20.059], [7.611, 5.532, 22.841], [11.114, 6.899, 24.312], [11.109, 1.65, 24.324], [7.603, 0.579, 20.831], [2.36, 9.663, 22.555], [11.035, 5.695, 20.655], [1.042, 8.344, 20.407], [2.36, 8.191, 23.944], [9.694, 1.231, 17.602], [2.364, 6.739, 20.3], [9.362, 4.418, 22.558], [5.138, 9.162, 14.488], [2.92, 7.606, 16.273], [7.063, 0.733, 16.3], [10.219, 9.657, 17.377], [5.869, 1.692, 22.363], [9.361, 6.946, 22.358], [4.108, 9.339, 24.374], [7.47, 2.138, 18.981], [9.823, 9.029, 15.262], [7.563, 8.446, 20.988], [5.845, 4.881, 19.865], [2.361, 2.944, 23.949], [9.471, 4.966, 19.501], [5.86, 8.192, 23.947], [9.055, 6.942, 19.068], [7.702, 5.044, 20.702], [11.113, 5.53, 22.841], [4.112, 6.897, 24.316], [2.366, 6.94, 22.358], [11.109, 9.341, 24.371], [4.111, 10.778, 22.846], [5.709, 8.248, 20.426], [7.61, 6.9, 24.315], [7.611, 9.342, 24.373], [9.362, 1.698, 22.363], [7.918, 2.289, 17.088], [2.363, 4.411, 22.554], [6.171, 6.849, 19.141], [4.112, 4.091, 24.371], [4.112, 5.529, 22.841], [9.36, 8.196, 23.943], [5.863, 2.946, 23.945], [4.114, 1.649, 24.316], [9.318, 1.196, 19.991], [2.357, 1.691, 22.366], [7.824, 4.866, 18.023], [9.429, 3.402, 16.143], [7.611, 10.784, 22.848], [9.429, 10.216, 13.33], [11.13, 0.523, 20.744], [8.173, 8.718, 17.285], [9.362, 2.945, 23.95], [4.081, 10.819, 20.705], [10.778, 5.021, 17.793], [7.616, 1.651, 24.323], [4.187, 5.725, 20.722], [9.427, 9.768, 19.264], [9.426, 8.166, 20.54], [5.59, 4.893, 11.177], [5.256, 3.805, 14.54], [8.532, 6.505, 15.554], [7.559, 6.804, 17.556], [10.066, 3.025, 19.355], [4.161, 2.98, 16.127], [5.435, 5.605, 15.333], [4.895, 1.372, 18.108], [1.514, 10.099, 18.186], [7.439, 10.075, 13.6], [4.15, 3.01, 17.883], [6.905, 3.39, 15.677], [2.069, 5.544, 13.799], [6.4, 9.638, 17.091], [3.385, 6.94, 13.565], [4.579, 7.339, 15.075], [1.308, 3.064, 9.682], [2.186, 5.07, 15.831], [8.319, 4.563, 14.894], [2.557, 6.123, 18.415], [1.088, 5.147, 12.127], [10.254, 1.208, 14.258], [3.596, 8.345, 20.095], [1.677, 6.464, 16.902], [5.014, 4.596, 18.007], [9.279, 4.678, 13.227]]}, "run_times": ["melt and quench of 2 cells with the learned potential PET-MAD, 64 runs (170 atoms): 3,435 to 5,877 s each on 4 vCPUs (AMD EPYC, Intel Xeon).", "r²SCAN relaxation, 128 runs (170 atoms): 149 to 1,060 s each on 16 vCPUs (AMD EPYC, Intel Xeon).", "HSE06 single point, 3 runs (170 atoms): 478 to 799 s each on 16 vCPUs (AMD EPYC, Intel Xeon)."]}